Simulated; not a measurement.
{"formula": "Ca2Mg6In3", "space_group": "P-62m", "property": "relaxed structure and formation energy", "method": {"name": "r²SCAN", "program": "dft", "known_error": "On alloys and other crystals with few anions or none in our tests, it missed measured formation enthalpies by 0.05 eV per atom and volumes by 1.5% on average. Its competing phases and elements may have used any of our builds. Put on one zero, their energies agreed within 0.13 meV per atom in nine of ten, but about one magnetic run in fifty ended in another state."}, "notes": ["A learned potential took the relaxation's first steps, and DFT finished it. No distortion of lower symmetry was looked for, except any that an order of spins or orbitals brings, so the crystal may be unstable against one.", "The hull is built from a list of measured and predicted phases of these elements, in the same method. Most of those were relaxed by a learned potential and then loosely by DFT, which in a few left the potential's cell as it was.", "The states at the Fermi level are averaged over about 0.1 eV.", "A label such as Mg1 counts that element's sites, in the structure's order.", "The formation energy is relative to fcc Ca, hcp Mg and tetragonal In.", "Our list of phases has no other structure of this formula, so none was compared."], "structure": {"cell": {"a": 8.517, "c": 4.717}, "sites": [["Ca", "2c", "1/3", "2/3", 0], ["Mg", "3f", 0.2061, 0, 0], ["Mg", "3g", 0.7329, 0, 0.5], ["In", "3g", 0.3983, 0, 0.5]], "relaxed_in": "r²SCAN", "before_relaxation": {"source": "a calculated one from the Alexandria database", "space_group": "P-62m", "cell": {"a": 8.597, "c": 4.679}, "sites": [["Ca", "2c", "1/3", "2/3", 0], ["Mg", "3f", 0.2041, 0, 0], ["Mg", "3g", 0.7361, 0, 0.5], ["In", "3g", 0.402, 0, 0.5]]}}, "values": {"formation_energy_eV_per_atom": -0.184, "energy_above_hull_meV_per_atom": 92, "cohesive_energy_eV_per_atom": 2.15, "band_gap_eV": 0.0, "states_at_fermi_level_per_eV_per_atom": 0.51, "unenhanced_sommerfeld_coefficient_mJ_per_K2_per_mol_of_atoms": 1.2, "density_g_per_cm3": 3.2, "volume_Å3_per_atom": 26.94, "magnetic_order": "none", "dimensions_of_bonding": 3, "is_polar": false, "nearest_neighbours_Å": {"Mg–In": 2.85, "Ca–Mg": 3.51}, "neighbours": {"Ca": "9 Mg (3 at 3.51 and 6 at 3.94 Å) and 6 In at 3.52 Å", "Mg1": "2 In at 2.87 Å, 6 Mg (2 at 3.04 and 4 at 3.13 Å) and 2 Ca at 3.51 Å", "Mg2": "3 In (1 at 2.85 and 2 at 2.99 Å), 4 Mg at 3.13 Å and 4 Ca at 3.94 Å [2 more Mg at 3.94 Å]", "In": "5 Mg (1 at 2.85, 2 at 2.87 and 2 at 2.99 Å) and 4 Ca at 3.52 Å"}, "lowest_mixture_of_other_formulas": [{"formula": "Mg", "share_of_atoms": 0.455}, {"formula": "CaIn2", "space_group": "P6_3/mmc", "share_of_atoms": 0.273, "formation_energy_eV_per_atom": -0.594, "structure_is_from": "the Materials Project"}, {"formula": "CaMgIn", "space_group": "P-62m", "share_of_atoms": 0.273, "formation_energy_eV_per_atom": -0.419, "structure_is_from": "OQMD"}], "energy_above_that_mixture_meV_per_atom": 92}, "notes_on_the_results": {"notes": ["No moments survive from a start with parallel spins."]}, "run_times": {"relaxation_and_ground_state": ["The learned potential PET-MAD, first guess at the structure, which DFT may not use (11 atoms): 9 s on 4 vCPUs (AMD EPYC).", "r²SCAN single point, 4 runs (11 atoms): from 11 s (128 k-points, light settings) to 25 s (396 k-points) on 4 vCPUs, summing to 75 s.", "r²SCAN relaxation (11 atoms, 200 k-points, 4 steps): 10 s on 16 vCPUs (Intel Xeon).", "r²SCAN single point with band energies (11 atoms, 225 k-points, bands at 88 k-points): 9 s on 16 vCPUs (AMD EPYC).", "Together these used 11 vCPU-minutes."]}}